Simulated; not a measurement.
{"property": "capture of carriers at a defect's level", "host": "β-Ga₂O₃", "formula": "Ga2O3", "space_group": "C2/m", "defect": "F on a site of O next to a vacancy of Ga", "symbol": "F_O–v_Ga", "level": "(+1/0)", "lies_on": "site 1 of Ga's 2 kinds (4 O at a mean 1.84 Å in the crystal) and site 1 of O's 3 kinds (3 Ga at a mean 1.91 Å in the crystal)", "method": "Every value is calculated by DFT, and not measured, in our plane-wave PAW DFT code. Each is under its method's name: the screened hybrid HSE06; DD-r²SCAN, which is r²SCAN with a share of 1/ε∞ = 0.265 of unscreened exact exchange; the middle-range hybrid HISS; or plain r²SCAN, whose gap is too narrow. The cell has 170 sites, on r²SCAN's lattice, with one mean-value k-point and smooth cutoffs centred on 510 eV (HSE06 and HISS) and 570 eV (DD-r²SCAN and r²SCAN). Each charge's start came from a search of many sites, shapes and spins in r²SCAN and HSE06, on an earlier build. HSE06 relaxed those starts. To find two states that a downhill path joins, one charge's structure is then given the other charge and relaxed. Each method relaxed both states at those spins, and followed each along the line through the minima, with closed shells kept unpolarised. Lower electronic states were searched for at both minima's structures, and not at the other points. The points take a looser SCF tolerance than the default, which moved a test's energy by under 0.2 meV. Where the carrier leaves its orbital on the defect, the difference of the two curves is extended as a straight line. Levels have Kumagai and Oba's correction (Phys. Rev. B 89, 195205), and count from that method's own band edges. The ions beyond the cell are added, as a second vibration that a point charge displaces, to the relaxation energies, Huang–Rhys factors, light, barriers and cross-sections. Cross-sections follow Alkauskas, Yan and Van de Walle (Phys. Rev. B 90, 075202), on each method's anharmonic curves. All take HSE06's electron–phonon coupling with the bands within 26 meV of the edge, uncorrected for the cell's charge, and a point charge's Sommerfeld factor at HSE06's harmonic mean mass. That analysis is by our own code. There is no spin–orbit coupling, dispersion term, vibrational entropy or narrowing of the gap by vibrations.", "lab_check": {"result": "This kind missed most of the marks that were set before it was compared with measurements. Only its levels passed. The figures are HSE06's, mostly for Si, Ge and GaN, and no gate oxide or silicon nitride was checked.", "levels": "Passed in HSE06 and DD-r²SCAN, and missed in the other two. 55 of 57 were found, and missed by 0.13 eV on average (10% of the gap), and by up to 0.67. DD-r²SCAN's missed by 0.13, HISS's by 0.18 and r²SCAN's by 0.28. Differences within a host missed by 0.14 eV, which is 90% of their mean size, though those over 0.2 eV had the right sign in 93% of pairs. The only three in oxides (Ga₂O₃ and ZnO) were all about 0.4 eV too shallow (34 to 71% of their depth). HSE06's gaps of GaN and AlN are 8% too narrow, and the other hybrids' 5 to 16% too wide. Oxides' gaps may be further off.", "relaxation_energies": "Missed. 20 were too large by 0.17 eV on average (53% of the measured mean), as an offset and not a factor, and the other hybrids' were larger still. In GaN about 0.07 eV of that comes from how the measured ones are defined. Changes within a host were good to 28%, and those over 0.1 eV had the right sign in 96% of pairs. Ten phonon energies were 37% too low, largely as they leave out the ions beyond the cell.", "light": "Missed. All 16 energies were too low, by 0.45 eV on average (17%; DD-r²SCAN's missed by 12% and HISS's by 11%) and by up to 1.3 in ZnO, though changes over 0.2 eV within a host all had the right sign. Ten widths in GaN were within 11% on average, but their order was unreliable.", "cross_sections": "Missed badly. 30 of 44 got a value. The 16 that release under three times their relaxation energy were off by a median factor of 10, and by up to 10⁵. The other 14 were off by a median factor of about 6,000, and by up to 10¹⁰ or more, nearly all too low, as were all 7 at attractive centres.", "barriers": "Missed. The cross-sections' own had a value for only 11, which missed by 0.02 eV on average, or as much as their size. Of the 16 classical barriers on the curves, 8 were under 0.1 eV, and the rest were 0.12 to 2.3 eV. So a high barrier or a small cross-section here doesn't show that the real capture is slow."}, "known_error": "A random sample, of 69 levels of 25 defects, was repeated in HSE06 in a cell about twice as large, at one k-point. In gaps over 2 eV the levels moved by 0.3% of the gap on average, the relaxation energies by 1.5% of their mean and the barriers by 5% of theirs. In narrower gaps those were 1.3%, 7% and 27%, the last mostly in a few cases. Cross-sections typically moved under twofold, but at worst by over 10⁵ (in Ge). By the later, fuller set of those repeats, about one in nine distances between the minima, and one in seven Huang–Rhys factors, moved by 10% or more. Searching 26 crossings in all coordinates changed their barriers by about 20% of their mean, and lowered 5 by over 0.1 eV. In a small cell, VASP's HSE06 repeated 172 sums of the two relaxation energies to 0.3% of their mean in the wider gaps, and to 0.5% in the narrower. In one more it ended in another electronic state, and was 55% higher. A barrier that rests on an extended curve is rough. Searching 61 defects again, with three times the random moves, found a lower state at 7 of their 183 stable charges (4%).", "definitions": "Q is the mass-weighted distance along the straight line from the higher charge's minimum (x = 0) to the lower's (x = 1). A charge's relaxation energy is its energy at the other's structure above its own minimum. Its phonon energy is from the cell's curvature along Q about that minimum, and its Huang–Rhys factor counts the phonons in its relaxation. A barrier on the curves is the least classical energy at which the two states meet, with the carrier at its band's edge. Tunnelling or a crossing off the line can make a real activation energy far lower, and a repulsive centre's field adds to it. Marcus's is (released − λ)²/4λ, for the mean relaxation energy λ, where the two are within twofold. A capture is inverted if it releases more than the final charge's relaxation energy. Light's energies are vertical ones, between the level and that band's edge. They're given where they lie in the gap and both charges keep the carrier on the defect, and don't show that it glows. A width is at half height, for a Gaussian. It takes one vibration along the line for all those in the cell, and so is narrower than they would give wherever soft and stiff ones both take part. A cross-section is for direct capture by many phonons alone, into one final structure, and is the coefficient over √(3kT/m), with the density-of-states mass. It leaves out capture through excited or hydrogen-like states, other vibrations, Auger capture and light, so a real one can be far larger. The carrier is taken to be in its band, though many oxides trap holes by themselves. A host's atom between the sites, with an empty site beside it, has sometimes just swung aside by about 1 Å, with its bonds whole. A small v is a vacancy.", "notes_with_values_in_HSE06_unless_they_name_another_method": ["In this host HSE06 traps a hole with no defect, about 0.24 eV from its band's edge. So a defect binds one only by as much as its level is deeper than that.", "Some of these results are doubtful; see the notes after them."], "band_gap_eV": {"HSE06": 4.21, "DD-r²SCAN": 5.54, "HISS": 5.39, "r²SCAN": 3.02}, "level_above_valence_band_eV": {"HSE06": 0.56, "DD-r²SCAN": 1.29, "HISS": 1.1, "r²SCAN": -0.07}, "distance_between_the_minima_u½Å": {"HSE06": 2.69, "DD-r²SCAN": 3.06, "HISS": 4.09, "r²SCAN": 2.16}, "longest_move_of_an_atom_Å": {"HSE06": 0.23, "DD-r²SCAN": 0.22, "HISS": 0.29, "r²SCAN": 0.17}, "part_of_each_relaxation_energy_from_ions_beyond_the_cell_eV": 0.3, "states": [{"charge": 1, "net_spin_μB": 3, "structure_in_HSE06": "One Ga lies between the sites, with 6 O at 1.93 to 2.00 Å. One F lies on a 3-fold site of O, with 2 Ga at 1.96 to 1.97 Å and 1 O at 2.54 Å. A 4-fold site of Ga is empty, 1.81 Å from the Ga and 1.90 Å from the F. A 4-fold site of Ga is empty, 1.80 Å from the Ga and 5.49 Å from the F. The two empty sites are 3.61 Å apart. Those two atoms are 3.69 Å apart.", "relaxation_is_a_rough_one_from_an_extended_curve_in": "HSE06 and r²SCAN", "relaxation_energy_eV": {"HSE06": 1.03, "DD-r²SCAN": 1.22, "HISS": 1.34, "r²SCAN": 0.54}, "phonon_energy_meV": {"HSE06": 33, "DD-r²SCAN": 32, "HISS": 31, "r²SCAN": 24}, "Huang_Rhys_factor": {"HSE06": 26.0, "DD-r²SCAN": 33.0, "HISS": 37.0, "r²SCAN": 14.0}}, {"charge": 0, "net_spin_μB": 2, "structure_in_HSE06": "One Ga lies between the sites, with 6 O at 1.89 to 2.03 Å. One F lies on a 3-fold site of O, with 2 Ga at 1.95 to 1.96 Å and 1 O at 2.54 Å. A 4-fold site of Ga is empty, 1.82 Å from the Ga and 1.91 Å from the F. A 4-fold site of Ga is empty, 1.80 Å from the Ga and 5.50 Å from the F. The two empty sites are 3.61 Å apart. Those two atoms are 3.71 Å apart.", "relaxation_energy_eV": {"HSE06": 1.33, "DD-r²SCAN": 1.57, "HISS": 1.65, "r²SCAN": 0.7}, "phonon_energy_meV": {"HSE06": 36, "DD-r²SCAN": 36, "HISS": 33, "r²SCAN": 33}, "Huang_Rhys_factor": {"HSE06": 32.0, "DD-r²SCAN": 40.0, "HISS": 44.0, "r²SCAN": 16.0}}], "electron_capture": {"reaction": "F_O–v_Ga(+1) + e⁻ → F_O–v_Ga(0)", "centre": "attractive", "energy_released_eV": {"HSE06": 3.64, "DD-r²SCAN": 4.26, "HISS": 4.29, "r²SCAN": 3.09}, "barrier_rests_on_an_extended_curve_in": "HSE06, DD-r²SCAN, HISS and r²SCAN", "barrier_on_the_curves_eV": {"r²SCAN": "over 2.5"}, "Marcus's_barrier_eV": {"HSE06": 1.28, "DD-r²SCAN": 1.46, "HISS": 1.31, "r²SCAN": 2.47}, "emitted_light_eV": {"HSE06": 2.31, "DD-r²SCAN": 2.69, "HISS": 2.64, "r²SCAN": 2.39}, "its_width_at_0_K_eV": {"DD-r²SCAN": 0.6, "HISS": 0.54, "r²SCAN": 0.41}, "absorbed_light_that_frees_the_carrier_eV": {"DD-r²SCAN": 5.48}, "doubts_on_the_cross_section": "The coupling along the line is very weak, as it is where symmetry forbids it, so other vibrations, or a band just past the edge, may carry the capture. The coupling was taken at a minimum beyond the stretch over which the curves follow one orbital, so it may be another orbital's. An attractive centre often captures much faster through its hydrogen-like states.", "direct_multiphonon_cross_section_at_300_K_cm²": {"HSE06": "under 1e-24", "DD-r²SCAN": "under 1e-24", "HISS": "under 1e-24", "r²SCAN": "under 1e-24"}, "in_HSE06": {"coupling_eV_per_u½Å": 0.0008, "coupling_taken_at": "F_O–v_Ga(+1)", "Sommerfeld_factor_at_300_K": 7.7}}, "hole_capture": {"reaction": "F_O–v_Ga(0) + h⁺ → F_O–v_Ga(+1)", "centre": "neutral", "energy_released_eV": {"HSE06": 0.56, "DD-r²SCAN": 1.29, "HISS": 1.1, "r²SCAN": -0.07}, "barrier_rests_on_an_extended_curve_in": "HSE06, DD-r²SCAN, HISS and r²SCAN", "barrier_on_the_curves_eV": {"HSE06": 0.07, "DD-r²SCAN": 0.0, "HISS": 0.03}, "Marcus's_barrier_eV": {"HSE06": 0.08, "DD-r²SCAN": 0.0, "HISS": 0.03, "r²SCAN": 0.19}, "emitted_light_eV": {"DD-r²SCAN": 0.06}, "absorbed_light_that_frees_the_carrier_eV": {"HSE06": 1.9, "DD-r²SCAN": 2.86, "HISS": 2.75, "r²SCAN": 0.63}, "doubts_on_the_cross_section": "The coupling was taken at a minimum beyond the stretch over which the curves follow one orbital, so it may be another orbital's.", "direct_multiphonon_cross_section_at_300_K_cm²": {"HSE06": 6.9e-16, "DD-r²SCAN": 1.1e-14, "HISS": 7.7e-15, "r²SCAN": 3.5e-18}, "its_range_among_the_hybrids_in_decades": 1.2, "in_HSE06": {"coupling_eV_per_u½Å": 0.015, "coupling_taken_at": "F_O–v_Ga(+1)", "Sommerfeld_factor_at_300_K": 1.0, "coefficient_at_300_K_cm³_per_s": 4.2e-09, "cross_section_cm²": {"150 K": 5.5e-16, "450 K": 8.2e-16}, "its_activation_energy_near_300_K_eV": 0.01}}, "agreement_between_methods": {"the_level_lies": {"in the gap's lower half": "HSE06, DD-r²SCAN and HISS", "outside the gap": "r²SCAN"}, "the_lower_barrier_on_the_curves_is": {"the hole's": "HSE06, DD-r²SCAN, HISS and r²SCAN"}, "the_electron's_capture_is": {"inverted": "HSE06, DD-r²SCAN, HISS and r²SCAN"}, "the_hole's_capture_is": {"not inverted": "HSE06, HISS and r²SCAN", "inverted": "DD-r²SCAN"}, "range_of_λ_among_the_hybrids_as_percent_of_its_mean": 23}, "atoms_in_HSE06": {"orbital_that_takes_the_carrier": "By Löwdin's projections at x = 0.5 and one k-point, which can make like atoms differ, it has 41% on O2 (mostly p) and 40% on O3 (mostly p), and 2% on the half of the atoms that is furthest from the defect.", "bonds_and_near_distances_that_change_most_Å_from_+1_to_0": ["O2–O3 2.35 → 2.76", "O2–F1 3.164 → 3.046", "O3–O4 3.070 → 2.955", "O2–Ga4 2.023 → 1.920", "O5–O2 3.068 → 2.966", "Ga5–O3 2.025 → 1.929", "Ga1–O4 1.933 → 2.008", "O5–Ga1 1.933 → 2.004", "Ga6–O2 1.873 → 1.824", "Ga7–O3 1.874 → 1.828"], "shortest_distances_between_a_vacancy's_neighbours_Å": ["O–O 2.91 → 2.89 (2.96 in the perfect crystal)", "O–O 2.91 → 2.90 (2.96 in the perfect crystal)", "O–O 2.90 → 2.99 (2.96 in the perfect crystal)", "O–O 2.91 → 3.00 (2.96 in the perfect crystal)", "O–O 3.07 → 2.95 (3.04 in the perfect crystal)", "O–O 3.07 → 2.97 (3.04 in the perfect crystal)"], "columns": "atom | place at x = 0, in Å from the defect's middle | move to x = 1, in Å | moments at x = 0 and 1, in μB | Bader charges likewise", "nearest_atoms": ["F1 | -0.84 0.00 -2.63 | -0.01 0.00 -0.02 | 0.00 0.00 | -0.79 -0.79", "Ga1 | 0.28 0.00 0.88 | 0.00 0.15 0.00 | 0.01 0.00 | 2.07 2.06", "O1 | 1.40 0.00 4.32 | 0.08 0.00 0.04 | 0.89 0.88 | -0.72 -0.72", "O2 | 0.58 1.53 -0.26 | 0.07 -0.08 -0.18 | 0.47 0.00 | -1.04 -1.33", "O3 | -0.01 1.53 2.02 | -0.06 -0.09 0.20 | 0.46 0.01 | -1.04 -1.33", "O4 | -0.01 -1.53 2.02 | 0.01 0.03 -0.03 | 0.47 0.47 | -1.04 -1.04", "O5 | 0.58 -1.53 -0.26 | -0.01 0.03 0.04 | 0.46 0.47 | -1.04 -1.04", "O6 | -1.71 0.00 0.68 | -0.02 0.01 0.00 | -0.01 0.00 | -1.35 -1.35", "O7 | 2.27 0.00 1.08 | 0.02 0.01 0.01 | -0.01 0.00 | -1.35 -1.35", "Ga2 | -0.51 -1.55 -3.79 | 0.00 0.00 0.00 | 0.00 0.00 | 2.08 2.08", "Ga3 | -0.52 1.56 -3.79 | 0.01 0.01 0.01 | 0.00 0.00 | 2.08 2.07", "Ga4 | 2.60 1.51 -0.20 | -0.04 0.00 -0.05 | 0.00 0.00 | 2.04 2.03", "Ga5 | -2.04 1.51 1.95 | 0.04 -0.01 0.05 | 0.01 0.00 | 2.04 2.03", "Ga6 | -0.48 2.99 -0.77 | 0.08 -0.08 0.00 | 0.01 0.00 | 2.00 1.99", "Ga7 | 1.04 2.99 2.53 | -0.07 -0.09 -0.01 | 0.01 0.00 | 2.00 1.99"]}, "curves_in_HSE06": {"columns": "x | Q in u½Å | the cell's energy in eV above its own minimum, of F_O–v_Ga(+1) | of F_O–v_Ga(0). Brackets mark a point that the curve leaves out, as one charge's electrons are changing their state there or before it, and a dash one that wasn't obtained.", "points": ["-1.47 | -3.95 | 2.642 | –", "-1.12 | -3.02 | 1.432 | –", "-0.77 | -2.07 | 0.625 | –", "-0.40 | -1.09 | 0.161 | (1.289)", "0.00 | 0.00 | 0.000 | (1.036)", "0.25 | 0.67 | 0.055 | 0.641", "0.50 | 1.35 | 0.208 | 0.286", "0.75 | 2.02 | 0.429 | 0.071", "1.00 | 2.69 | (0.629) | 0.000", "1.35 | 3.63 | (0.796) | 0.137", "1.74 | 4.67 | – | 0.596", "2.13 | 5.74 | – | 1.396", "2.55 | 6.87 | – | 2.595"]}, "host_crystal": {"primitive_cell_Å": ["0.0000 3.0398 0.0000", "-1.3888 0.0000 5.6410", "6.1283 -1.5199 0.0022"], "supercell_matrix": [[-2, -2, -1], [-4, 1, 0], [1, -1, -2]], "nearest_image_Å": 12.6, "means_over_directions_in_r²SCAN": {"optical_permittivity": 3.78, "static_permittivity": 11.0, "mean_longitudinal_optical_phonon_meV": 80}, "masses_of_one_band_and_valley_in_HSE06": {"electron": {"density_of_states": 0.27, "harmonic_mean": 0.27}, "hole": {"density_of_states": 3.7, "harmonic_mean": 3.6}}}, "notes_on_the_results": {"notes_with_values_in_HSE06_unless_they_name_another_method": ["This F_O–v_Ga(+1) lies 0.44 eV above the lowest that was found at that charge, and so is metastable. The level between the two charges' lowest states is at 1.01 eV from the valence band's edge.", "In HSE06 and HISS the carrier changes its orbital on the defect between the minima. The curves keep to one orbital, so barriers beyond that change are less sure.", "In r²SCAN the level lies outside the gap, so one of the two charges would give up its carrier to a band."]}, "run_times": ["HSE06 relaxation and search for lower electronic states in our DFT code, 4 runs (169 atoms): 29 to 60 s each on one H100.", "HSE06 in our DFT code: both charges' relaxations, the points of both curves, and the searches for lower electronic states (169 atoms): 322 s on one H100.", "HSE06 relaxation of the perfect supercell, and band edges in the primitive cell, in our DFT code (170 atoms): 19 s on one H200.", "HSE06 electron–phonon couplings with the band edges in our DFT code (169 atoms): 131 s on one H100.", "DD-r²SCAN in our DFT code: both charges' relaxations, the points of both curves, and the searches for lower electronic states (169 atoms): 472 s on one H100.", "DD-r²SCAN relaxation of the perfect supercell, and band edges in the primitive cell, in our DFT code (170 atoms): 23 s on one H200.", "HISS in our DFT code: both charges' relaxations, the points of both curves, and the searches for lower electronic states (169 atoms): 464 s on one H100.", "HISS relaxation of the perfect supercell, and band edges in the primitive cell, in our DFT code (170 atoms): 51 s on one H200.", "r²SCAN in our DFT code: both charges' relaxations, the points of both curves, and the searches for lower electronic states (169 atoms): 1,792 s on 32 vCPUs (Intel Xeon Platinum 8488C).", "r²SCAN relaxation of the perfect supercell, and band edges in the primitive cell, in our DFT code (170 atoms): 30 s on 32 vCPUs (AMD EPYC)."]}